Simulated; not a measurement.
{"formula": "Fe2TiO5", "space_group": "C2/c", "property": "vacancy", "of": {"defect": "O vacancy", "site": ["O", "8f", 0.0823, 0.3333, 0.4505], "charge": 0}, "method": {"name": "r²SCAN+U (U = 2.5 eV on Fe and 1.4 eV on Ti) supercell, relaxed in a fixed cell", "program": "dft", "known_error": ""}, "notes": ["It is in an antiferromagnetic supercell of 128 atoms that repeats every 10.1 Å.", "With a U, the energy of elemental O has a shift that is fitted to measured formation enthalpies.", "In the compound the chemical potential of O is at most its element's, and wherever it is lower, the vacancy costs less by as much.", "Only the neutral defect was calculated, though in a crystal with a gap a charged one may cost less.", "An element's sites are numbered in the order in which the structure lists them.", "The remaining notes are on the crystal's structure and ground state.", "A real form can lie above another if it is made at high pressure or temperature. DFT can also misrank two forms, as r²SCAN puts rutile above anatase, and hcp Co above bcc.", "In our tests on oxides, the gap in r²SCAN with a U missed measured ones by 0.5 eV on average, and was about as often too wide as too narrow.", "r²SCAN+U can choose the wrong magnetic order, or give one to a crystal that really has none."], "structure": {"cell": {"a": 10.143, "b": 5.028, "c": 7.053, "beta": 111.07}, "sites": [["Fe", "8f", 0.1353, 0.4954, 0.2282], ["Ti", "4a", 0, 0, 0], ["O", "4e", 0, 0.8135, 0.25], ["O", "8f", 0.0823, 0.3333, 0.4505], ["O", "8f", 0.1849, 0.1523, 0.1503]], "relaxed_in": "r²SCAN+U (U = 2.5 eV on Fe and 1.4 eV on Ti)", "starting_structure": "a calculated one from the Materials Project"}, "values": {"formation_energy_with_its_atom_put_in_its_element_eV": 3.87, "element_as": "O₂'s fitted energy", "change_of_net_moment_muB": 0.0}, "ground_state": {"method": "r²SCAN+U", "program": "dft", "energy_above_hull_meV_per_atom": 32, "magnetic_order": "antiferromagnetic"}, "notes_on_the_results": {"notes": ["Of the sites that DFT relaxed, the cheapest is O2.", "Relaxing moves the nearest atoms: 1 Ti by 0.26 Å outwards; 3 Fe by 0.09 Å outwards on average.", "The crystal's gap in r²SCAN+U is 2.49 eV, and the vacancy leaves 2.0 electrons in it, about 1.1 eV above the valence band. Further filled levels lie up to about 0.2 eV above the valence band.", "Taken as a simple anion's, the vacancy frees two electrons. A U can hold them on single atoms, so relaxations were started with them on chosen atoms, and with none chosen. In the lowest, they go mainly to 2 Fe at 2.0 Å from the empty site. The moment within those atoms' spheres is 3.3 to 3.4 μB, against 3.8 in the crystal. Of the three starts, two ended in that state. The start on 1 Fe at 2.0 Å and 1 Fe at 3.4 Å ended with them on 1 Fe at 2.0 Å and 1 Fe at 3.4 Å, 0.36 eV higher, and with a net moment of 2.0 μB in the cell against the lowest's 0.0. Other placements may be lower.", "A learned potential (PET-OMat) gave DFT its first guesses, and found no other low minimum by pushing the atoms around this vacancy. Also relaxed: O3, 0.09 eV higher (its largest move is Ti's 0.28 Å and its highest filled level lies about 1.0 eV above the valence band); O1, 0.43 eV higher (its largest move is Ti's 0.26 Å and its highest filled level lies about 1.6 eV above the valence band).", "The remaining notes are on the crystal's structure and ground state.", "Another structure of this formula, one from the Materials Project in space group Cmc2_1, lies 13 meV per atom below the crystal."]}, "run_times": {"this_property": ["The learned potential PET-OMat, relaxations of a supercell with a vacancy (127 atoms, 3 defect positions): 1.8 min on 16 vCPUs (AMD EPYC).", "r²SCAN+U single point, 6 runs (spin-polarised): from 8 s (32 atoms, 48 k-points) to 6.0 min (127 atoms, 12 k-points) on 16 vCPUs, summing to 17 min.", "r²SCAN+U single point (32 atoms, 20 k-points, spin-polarised): 44 s on 4 vCPUs (Intel Xeon).", "r²SCAN+U relaxation in a fixed cell, 11 runs (5 k-points, spin-polarised): from 2.0 min (127 atoms, 6 steps) to 16 min (127 atoms, 10 steps) on 16 vCPUs, summing to 78 min.", "Together these used 26 vCPU-hours.", "Its runs, timed or not, include those on the perfect crystal, but not any shared ones behind its element's energy."]}}